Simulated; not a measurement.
{"fragment": "C", "formula": "C", "covered_by": "F*, 12 in the cell, or 11.8 a nm²", "face": "Ru(0001)", "about": "Part of a network of reactions for the thermal atomic layer deposition of Ru on itself. The slab was cut from the crystal at rev-vdW-DF2's lattice (a = 2.711, c = 4.276 Å), and is 6.4 Å thick, with its lowest 50% of atoms held. In rev-vdW-DF2's tests of this slab with Cl, CO and an adatom, a finer k-mesh than the energies' moved an energy of adsorption by up to 0.01 eV (0.5%), a wider cell (where the site was the same) by 0.01 eV (0.6%), and more held layers by 0.07 eV (3.3%), where the percentages are of those energies' mean size.", "method": "Plane-wave PAW DFT in our DFT code. rev-vdW-DF2 made the structures and vibrations, from starts that learned potentials proposed, and r²SCAN+rVV10, optB88-vdW and RPBE are single points on those structures. optB88-vdW is close kin to rev-vdW-DF2, so their agreement shows little. RPBE has no dispersion, so it binds large fragments too weakly, to the slab and to each other. A star marks what is adsorbed. Energies are electronic, with no zero-point energy unless they say so. PET-MAD ran with D3 dispersion. The slab is Ru64, with its lowest 32 atoms held, in a cell of 1.02 nm² by 22.5 Å, with a dipole correction. Its k-mesh is 2×2 shifted for structures and 3×3 shifted for energies, which are extrapolated from a Gaussian smearing of 0.2 eV. Each energy had a search for lower electronic states. rev-vdW-DF2's also tested for a magnet, and the other methods have spin only where it found one. In a bond or a structure the slab's atoms are marked (s) and the layer's (l), and z is from the slab's highest atom under the layer alone. Atoms count as bonded within 1.22 times the sum of their covalent radii plus 0.1 Å, and hollows of different stacking aren't told apart. Wavenumbers are with the slab held still, so by the reduced mass the stretch of a bond to one of its atoms is too low, by up to about half where that atom is much the lighter. The layer is held still too, so the stretch of a heavy atom's bond to one of its light atoms can be several times too low. The layer's copies are spectators, and whatever the equation names is added to them. Every structure has that same count, which stay whole on the slab but are arranged anew, and its energy is taken against the layer alone, as its own search arranged it, which needn't be the lowest way. What is added can squeeze the spectators into the rest of a small cell, which can cost more than on a wide face at this coverage. Only a metal atom that is added, bare or in a complex, may bond to spectators, and not if one of its ligands is their like. Any other bond to one counts as another species, and so as another step. Whether such a layer would form, or last at a process's temperature, isn't tested here.", "the_layer_alone_in_rev-vdW-DF2": {"copies_by_their_bonds": {"F to 3 Ru": 8, "F to 1 Ru": 4}}, "known_errors": ["Against 9 binding energies of H, O and small molecules on Ru, Rh and Ir, derived from measurements, the mean absolute error was 0.33 eV (29% of the mean size) in rev-vdW-DF2, 0.49 (43%) in r²SCAN+rVV10, 0.33 (29%) in optB88-vdW and 0.29 (25%) in RPBE. In rev-vdW-DF2, all of them were too strong. RPBE's error is mostly that of NH₃ and two alkanes, which it binds too weakly or not at all. In rev-vdW-DF2, 7 differences between them of over 0.2 eV (0.61 on average) were 25% off, and 100% had the right sign. So rev-vdW-DF2 missed our pass mark (0.2 eV and 25%, with differences under 50% off and 85% right in sign). Trends between faces are barely tested. No measured case had a halogen, a precursor or a large ligand, or was on Mo or a compound.", "That check is of clean faces. Among spectators only two values were checked, water's binding among O on Ru and CO's barrier to burning among O on Rh (with 0.44 of a layer, against the measured 0.5), and the mean absolute error was 0.18 eV (20% of the mean size) in rev-vdW-DF2, 0.33 (37%) in r²SCAN+rVV10, 0.18 (21%) in optB88-vdW and 0.27 (30%) in RPBE. These are too few for a pass.", "A lower arrangement may exist. A fragment that is no step's reactant has seldom had such a start.", "Of 161 random states and tops on covered faces, a search twice as long from another seed found one lower by over 0.1 eV for 29 (18%), by 1.12 eV at most, and only a higher one for 25. It found one for 1 of the 2 that had none.", "In 14 random cases with no spin in the narrower cells, VASP's r²SCAN+rVV10 gave the saddles' heights over their two ends within 0.008 eV of this program's on average (1.0% of their mean size), and 0.04 eV at worst."], "search": "The learned potential PET-MAD relaxed 56 starts, and then 32 changes to the lowest. Some were set aside, as a spectator rose out of contact with the slab (12 starts). Another learned potential relaxed the lowest again. DFT relaxed 4 of the proposed structures.", "reaction": "CH4(g) → C* + 2 H2(g)", "its_energy_eV": {"covered": {"rev-vdW-DF2": 2.58, "r²SCAN+rVV10": 2.72, "optB88-vdW": 2.64, "RPBE": 3.12, "range": "0.54 eV, 20% of their mean size (0.14 eV without RPBE)", "signs": "agree"}, "clean": {"rev-vdW-DF2": 1.1, "r²SCAN+rVV10": 1.13, "optB88-vdW": 1.15, "RPBE": 1.46}}, "rise_from_the_clean_face_eV": {"rev-vdW-DF2": 1.48, "r²SCAN+rVV10": 1.59, "optB88-vdW": 1.49, "RPBE": 1.67, "range": "0.19 eV, 12% of their mean size (0.11 eV without RPBE)", "signs": "agree"}, "in_rev-vdW-DF2": {"bonded": "C to 3 Ru", "bonded_on_the_clean_face": "C to 3 Ru", "bonds_to_the_slab_Å": {"C1–Ru(s)": [1.9, 1.91, 1.92]}, "bader_charge_e": -0.47, "work_function_eV": {"the_layer_alone": 7.5, "with_it": 7.62}, "wavenumbers_cm-1": "536 557 567", "to_the_nearest_spectators_Å": ["C1–F(l) 3.04", "C1–F(l) 3.07", "C1–F(l) 3.07"], "structure_Å": "C1 0.00 0.00 0.98; Ru(s) -1.43 -0.82 0.01; Ru(s) -0.01 1.64 -0.02; Ru(s) 1.42 -0.82 0.02; F(l) -1.59 2.52 1.59; F(l) 1.62 2.54 1.59; F(l) 2.52 -1.64 1.63"}, "run_times": ["a search for a fragment's layers with the learned potential PET-MAD (88 atoms): 1,569 s on 16 vCPUs (AMD EPYC).", "anneals by molecular dynamics, and relaxations with a learned potential, and not DFT (76 atoms): 120 s on one shared H100.", "relaxations with a learned potential, and not DFT, 2 runs (76 to 77 atoms): 2 s each on one shared H100.", "rev-vdW-DF2 relaxation of a slab in our DFT code, 8 runs (76 to 77 atoms): 44 to 152 s each on 16 vCPUs (AMD EPYC, Intel Xeon).", "rev-vdW-DF2 single point on a slab in our DFT code, with a search for lower electronic states, 3 runs (76 to 77 atoms): 32 to 321 s each on 16 vCPUs (AMD EPYC, Intel Xeon).", "a search for a fragment's poses with the learned potential PET-MAD (65 atoms): 33 s on 16 vCPUs (AMD EPYC).", "a search for a fragment's poses among spectators with the learned potential PET-MAD (77 atoms): 211 s on 16 vCPUs (Intel Xeon).", "r²SCAN+rVV10 single point on a slab in our DFT code, with a search for lower electronic states, 2 runs (76 to 77 atoms): 122 to 277 s each on 16 vCPUs (AMD EPYC).", "optB88-vdW single point on a slab in our DFT code, with a search for lower electronic states, 2 runs (76 to 77 atoms): 39 to 124 s each on 16 vCPUs (AMD EPYC, Intel Xeon).", "RPBE single point on a slab in our DFT code, with a search for lower electronic states, 2 runs (76 to 77 atoms): 35 to 41 s each on 16 vCPUs (AMD EPYC).", "rev-vdW-DF2 force constants of an adsorbate by finite differences in our DFT code (77 atoms): 134 s on 16 vCPUs (Intel Xeon)."]}